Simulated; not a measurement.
{"formula": "CaZn2", "space_group": "Imma", "property": "relaxed structure and ground state", "method": {"name": "AM05", "program": "VASP 6.6.1", "in_general": "The crystal is relaxed with density functional theory in VASP, a plane-wave PAW code, using AM05, a GGA functional, with spin. DFT starts from a learned potential's guess (PET-MAD or PET-OMat) where that lies near the starting structure, and from the starting structure too where the guess goes far. A few collinear magnetic orders are tried wherever a moment survives, and the relaxation keeps the starting symmetry unless such an order lowers it. All this is at 0 K, for perfectly ordered crystals, without zero-point energy, spin–orbit coupling, a Hubbard U or long-range dispersion forces. VASP gives the energies, forces and stresses, and our own optimiser moves the atoms and the cell, with the stress corrected for the finite cutoff."}, "structure": {"cell": {"a": 4.512, "b": 7.262, "c": 7.407}, "sites": [["Ca", "4e", 0, 0.25, 0.0522], ["Zn", "8h", 0, 0.0639, 0.6643]], "relaxed_in": "AM05", "starting_structure": "a calculated one from the Materials Project", "before_relaxation": {"space_group": "Imma", "cell": {"a": 4.549, "b": 7.343, "c": 7.431}, "sites": [["Ca", "4e", 0, 0.25, 0.0527], ["Zn", "8h", 0, 0.0642, 0.6635]]}}, "values": {"volume_Å3_per_atom": 20.22, "density_g_per_cm3": 4.68, "formation_energy_eV_per_atom": -0.255, "band_gap_eV": 0.0, "magnetic_order": "none"}, "notes_on_the_results": {"notes": ["Relaxed CaZn₂: space group Imma, 6 atoms in the primitive cell, 20.22 Å³ per atom, 4.68 g/cm³", "Neighbours: Ca has 12 Zn at 3.08 to 3.31 Å and 4 Ca (2 at 3.70 and 2 at 3.71 Å). Zn has 4 Zn (2 at 2.59, 1 at 2.60 and 1 at 2.70 Å) and 6 Ca at 3.08 to 3.31 Å.", "Formation energy: −0.255 eV per atom, from fcc Ca (space group Fm-3m) and hcp Zn (space group P6_3/mmc).", "Magnetism: no moments. No lower state came from starting with parallel spins.", "Band gap (AM05): none, so it is a metal. The density of states at the Fermi level, averaged over about 0.1 eV, is 0.49 per eV per atom."]}, "run_times": {"this_calculation": ["VASP, AM05 single point, 4 runs (6 atoms): from 18 s (45 k-points, spin-polarised, light settings) to 40 s (360 k-points) on 16 vCPUs (Intel Xeon), summing to 1.8 min.", "The learned potential PET-OMat, finite-difference Hessian to precondition DFT's relaxation (6 atoms): 8 s on 4 vCPUs (Intel Xeon).", "VASP, AM05 relaxation (6 atoms, 160 k-points, 3 steps): 65 s on 16 vCPUs (Intel Xeon).", "VASP, AM05 single point with band energies (6 atoms, 360 k-points, bands at 145 k-points): 60 s on 16 vCPUs (Intel Xeon).", "Together these used 62 vCPU-minutes."]}}